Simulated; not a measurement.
{"formula": "Cs2CuPuI6", "space_group": "C2/m", "property": "Bader charges", "method": {"name": "r²SCAN+U (U = 1 eV on Pu), with Bader's analysis of the density", "program": "our DFT code", "known_error": "In our tests on over 100 crystals, our DFT code's and VASP's mean charges of an element differed by 0.01 e in the median, and by about 0.3 e at most, in perchlorates, where our DFT code's match a calculation with all the electrons."}, "notes": ["Sites are numbered by element in the order of the structure's list, and are given only where an element's atoms differ by 0.05 e or more.", "A Bader charge is not an oxidation state: in a salt it's usually smaller, and in an alloy it also counts how the atoms share the space.", "Our own script averages the atoms' charges, and gives any maximum of the density on a bond between two like atoms of a non-metal or metalloid to those atoms.", "The values leave out spin–orbit coupling.", "The remaining notes are on the crystal's structure and ground state.", "r²SCAN binds monovalent Cu in halides too weakly against divalent Cu and the metal, by 0.3 to 0.5 eV for each Cu atom in our tests against measurement. So it makes the real CuCl, CuBr and CuI unstable, and halides with less Cu too stable.", "An order of f orbitals can distort a crystal far more here than it really does.", "r²SCAN+U can choose the wrong magnetic order, or give one to a crystal that really has none."], "caution": "The crystal's structure or ground state is in some doubt; see the notes after the results.", "structure": {"cell": {"a": 14.156, "b": 8.635, "c": 7.344, "beta": 92.91}, "sites": [["Cs", "4i", 0.3519, 0, 0.2352], ["Cu", "2a", 0, 0, 0], ["Pu", "2c", 0, 0, 0.5], ["I", "4i", 0.1485, 0, 0.8311], ["I", "8j", 0.1066, 0.2561, 0.2999]], "relaxed_in": "r²SCAN+U (U = 1 eV on Pu)", "starting_structure": "a calculated one from the Alexandria database"}, "values": {"mean_charges_e": {"Cs": 0.86, "Cu": 0.38, "Pu": 1.77, "I": -0.65}, "charges_of_unlike_sites_e": {"I1": -0.55, "I2": -0.69}, "mean_basin_volumes_Å3": {"Cs": 43.7, "Cu": 17.7, "Pu": 22.5, "I": 52.8}}, "ground_state": {"method": "r²SCAN+U", "program": "our DFT code", "energy_above_hull_meV_per_atom": 24, "magnetic_order": "antiferromagnetic", "kind_of_order_is_decided_in_this_method": false}, "notes_on_the_results": {"notes": ["The remaining notes are on the crystal's structure and ground state.", "The crystal's relaxation began in space group P-3m1 with 10 atoms in the primitive cell, and didn't keep that symmetry.", "The ground state's moments on plutonium are the spins alone, without the orbital moments that spin–orbit coupling brings. The real moments on plutonium, and their order, may be quite different, or they may vanish.", "The magnetic order is undecided, since the lowest states are too close to rank with confidence. The spins lie 7.3 Å or more apart and hardly couple, so they would be paramagnetic at all but the lowest temperatures.", "The ground state's band edges weren't searched for again with spin–orbit coupling, so its gap with that may be too wide."]}, "run_times": {"this_property": ["Our DFT code, r²SCAN+U single point with Bader charges (20 atoms, 72 k-points, spin-polarised): 4.2 min on 16 vCPUs (Intel Xeon)."]}}